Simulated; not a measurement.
{"formula": "K2MoCl2F4", "space_group": "C2/m", "property": "band gap", "method": {"name": "HSE06, without phonons or spin–orbit coupling", "program": "dft", "known_error": "In our one test on a magnet of a 4d or 5d metal HSE06's gap was about 2 eV wider than the measured one, and in 44 magnetic insulators of 3d metals it missed by 0.7 eV on average."}, "notes": ["The least direct gap is taken within one spin.", "Excitations within a partly filled d shell can absorb light far below this gap.", "An atomic sphere holds only a third to three quarters of a 4d or 5d ion's spin.", "Coordinates of k are in the reciprocal axes of the conventional cell.", "The remaining notes are on the crystal's structure and ground state.", "The gap in r²SCAN+U may be too narrow, but a U on Mo or W can also open a gap in a crystal that is really a metal.", "r²SCAN+U can choose the wrong magnetic order, or give one to a crystal that really has none."], "caution": "The crystal's structure or ground state is in some doubt; see the notes after the results.", "values": {"band_gap_eV": 2.52, "gap_type": "indirect, but nearly direct", "valence_top_at": "zone-boundary point k = (1, 0, 0)", "conduction_bottom_at": "Γ", "least_direct_gap_eV": 2.55, "least_direct_gap_at": "zone-boundary point k = (1, 0, 0)", "sizes_of_the_largest_moments_within_atomic_spheres_μB": {"Mo": 1.05}}, "structure": {"cell": {"a": 11.187, "b": 5.874, "c": 7.429, "beta": 110.65}, "sites": [["K", "4i", 0.2559, 0, 0.7833], ["Mo", "2a", 0, 0, 0], ["Cl", "4i", 0.1588, 0, 0.3254], ["F", "8j", 0.0993, 0.2307, 0.9295]], "relaxed_in": "r²SCAN+U (U = 2.7 eV on Mo)", "starting_structure": "a calculated one, made by putting other elements into a structure from the Materials Project or the Crystallography Open Database and relaxing it with the learned potential PET-OMat"}, "ground_state": {"method": "r²SCAN+U", "program": "dft", "energy_above_hull_meV_per_atom": 0, "band_gap_eV": 2.2, "magnetic_order": "ferromagnetic", "kind_of_order_is_decided_in_this_method": false}, "notes_on_the_results": {"notes": ["Both edges belong to the majority spin.", "The remaining notes are on the crystal's structure and ground state.", "The crystal's relaxation moved far from the starting structure.", "The magnetic order is undecided, since the lowest states are too close to rank with confidence.", "The gap depends on the order: in r²SCAN+U and on the same k-points, another state, with opposed spins and no net moment, has a gap that is 0.06 eV wider."]}, "run_times": {"this_property": ["HSE06 single point with band energies, 2 runs (9 atoms, 30 k-points, bands at 7 k-points, spin-polarised): 20 to 27 s each on 16 vCPUs (Intel Xeon).", "PBEsol+U single point, 2 runs (9 atoms, 15 k-points, spin-polarised): 5 to 6 s each on 4 vCPUs (Intel Xeon).", "PBEsol+U search for the lowest filling of the orbitals (9 atoms, 15 k-points, spin-polarised, light settings): 14 s on 4 vCPUs (Intel Xeon).", "Together these used 14 vCPU-minutes."]}}